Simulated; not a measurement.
{"formula": "TiS3", "space_group": "P2_1/m", "property": "the optical frequencies, with the atoms that move in each", "method": {"name": "lattice dynamics at Γ, starting from the crystal as relaxed in HSE06", "program": "our DFT code", "run_in": "HSE06", "as_run": ["Our DFT code calculated the vibrations at Γ by perturbation theory in HSE06, for the relaxed crystal. The force constants come from a coarser k-mesh than usual, and are corrected by the change that r²SCAN shows between the two."], "in_general": "The harmonic frequencies at the zone centre of the primitive cell are calculated in the ground state's own method and magnetic order, for a metal or an insulator. They leave out the longitudinal shift, anharmonicity and the rest of the zone, so they can't show that a crystal is stable. Against 15 or more crystals' measurements, r²SCAN's and HSE06's highest frequency was typically 2 or 3% off, more if soft. Our DFT code gives the force constants, or VASP the forces on displaced atoms, from which our own scripts take them. The scripts impose the crystal's symmetry and the acoustic sum rule, and find the modes."}, "notes": ["Our DFT code calculated the vibrations at Γ by perturbation theory in HSE06, for the relaxed crystal. The force constants come from a coarser k-mesh than usual, and are corrected by the change that r²SCAN shows between the two."], "values": {"lowest_optical_vibration_at_Γ_in_cm⁻¹": 78, "highest_vibration_at_Γ_without_the_longitudinal_shift_in_cm⁻¹": 591}, "structure": {"cell": {"a": 5.004, "b": 3.397, "c": 9.488, "beta": 96.64}, "sites": [["Ti", "2e", 0.2191, 0.25, 0.3593], ["S", "2e", 0.0177, 0.25, 0.7987], ["S", "2e", 0.6127, 0.25, 0.7981], ["S", "2e", 0.74, 0.25, 0.4543]], "relaxed_in": "HSE06", "starting_structure": "a measured one from the Crystallography Open Database"}, "notes_on_the_results": {"notes": ["Optical vibrations at Γ in cm⁻¹, each with the element that has the largest share of its kinetic energy: 78 (90% S), 95 (93% S), 95 (100% S), 102 (100% S), 114 (72% S), 117 (61% S), 167 (74% S), 206 (98% S), 219 (98% S), 232 (100% S), 275 (72% Ti), 289 (65% Ti), 294 (99% S), 306 (87% S), 312 (55% S), 313 (78% S), 334 (58% Ti), 384 (54% Ti), 419 (52% Ti), 587 (98% S), 591 (98% S). In a polar crystal these are the transverse frequencies.", "Each element's frequency in cm⁻¹, if one of its atoms moved in every primitive cell, all in step, with the other atoms held, as a root mean square over sites and directions: Ti 276 and S 283. That leaves out the forces between an atom and its own copies, the nearest 3.4 Å away, so an atom that moved alone could be far faster. The root mean square of all the frequencies at Γ, with the three acoustic ones as zero, is 281 cm⁻¹."]}, "run_times": {"this_calculation": ["Our DFT code, HSE06 DFPT Γ-point phonons with their ground state (8 atoms, 40 k-points): 11 min on 16 vCPUs (AMD EPYC).", "Our DFT code, r²SCAN DFPT Γ-point phonons with their ground state, 2 runs (8 atoms): 25 s (40 k-points) and 2.5 min (252 k-points) on 16 vCPUs (AMD EPYC).", "Together these used 3.6 vCPU-hours."]}}